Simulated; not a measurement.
{"material": "amorphous Sr₀.₉Hf₀.₁O₁.₁ on monolayer WS₂", "family": "amorphous insulators on monolayer channels", "design": {"channel": "WS2", "host": "Sr", "guest": "Hf", "share": 0.1, "nitrogen": 0}, "what": "one periodic stack of amorphous Sr₀.₉Hf₀.₁O₁.₁ and monolayer WS₂, with two interfaces", "formula": "Hf5Sr47W12H8O61S24", "method": "A stack is periodic, with one perfect trigonal prismatic sheet of 12 formula units between the two faces of a film of the insulator. The film was melted and quenched alone by the learned potential PET-MAD, with every mass set to 25 u, and four hydrogens on each face, which extra anions balance (two H₂O in an oxide). Restraints kept it within 21 Å, the anions apart, and each hydrogen on an anion near its face. That potential, with D3's dispersion, laid the sheet on the film and set the stack's height. Then r²SCAN+rVV10 relaxed its atoms for up to about eight steps at Γ, and r²SCAN at one other k-point lined up the sheet and the film's middle by the potentials at their atoms. The insulator's edges are medians over 6 cells of the glass alone, which PET-MAD quenched and r²SCAN relaxed. They are from PBE0 with 1/ε∞ of exact exchange, in one snapshot of PET-MAD's zero-point and 300 K vibrations. The sheet is cut from the 2H crystal, as r²SCAN+rVV10 relaxes that. Its edges are the free sheet's in HSE06, each moved as spin–orbit coupling moves r²SCAN's. The code is our DFT code, but for the crystal, the spin–orbit shifts and the glass's ε∞, which are VASP's.", "check_against_measurements": {"summary": "This method failed its check, against 20 barriers for holes by photoemission on MoS₂ and WS₂ of one or more layers. A change of insulator was 1.31 eV off (root mean square), where 0.5 was allowed and predicting no change gives 1.28. The values were 1.0 eV off, and the worst, one each of TiO₂ and ZnO, 2.5 eV. Three changes of channel on silica were 0.95 eV off, against 0.57. Six conduction edges by internal photoemission were from 0.4 eV too low to 1.4 eV too high. These figures are from before hydrogen was tethered to the anions in the melt. The channel's gap, which the barrier for electrons subtracts, is unchecked, as are the density, the permittivity and the bonds.", "properties": {}}, "caveats": ["The barriers rest on the dipoles of the film's faces, which the potential and the assumed amount of hydrogen set, and the standard errors leave that out. The potential feels no long-range field, and nothing keeps a film unpolarised. So a stack's barriers are for the film's middle, between faces whose own can differ by 2 eV. An insulator that is grown on a sheet may meet it quite differently, and its screening of the sheet's gap isn't included.", "A stack has a gap if r²SCAN gives it over 0.3 eV at its one k-point. The others are averaged in, and the mean is unsound if they are the majority.", "By our own rule, a cell is partly crystallised if its cations' strongest Bragg peak is over half a perfect crystal's. Glassy ones have 0.15 to 0.4 of it, and some lie between.", "The hybrid's gaps of these glasses can miss those of real films by about 2 eV either way. Silica's is 9.9 eV against a measured 8.9 (Afanas'ev and Stesmans, 2000).", "The quick quench leaves defects in some films, such as molecules of water, or silicon with under four anions."], "this_stack": {"electron_barrier_ev": null, "hole_barrier_ev": null, "r2scan_gap_at_one_k_point_ev": 0.121}, "mean_of_all_stacks": {"electron_barrier_ev": null, "hole_barrier_ev": null, "percent_with_a_gap": 25.0}, "partly_crystallised": false, "strongest_bragg_peak_of_the_cations": 0.299, "closest_pair_across_without_hydrogen": {"atoms": "S–O", "angstrom": 2.98}, "hydrogens_on_no_anion": 0, "oxygens_with_two_or_more_hydrogens": 0, "quench_ps": 15.6, "structure_from_learned_potential": {"lattice_angstrom": [[10.97, 0.0, 0.0], [-5.485, 9.5, 0.0], [0.0, 0.0, 26.978]], "sites_fractional": [["W", 0.1402, 0.6716, 0.0599], ["S", 0.807, 0.3386, 0.0019], ["S", 0.8068, 0.3388, 0.1181], ["W", 0.3059, 0.0035, 0.0601], ["S", 0.9728, 0.6712, 0.0028], ["S", 0.9719, 0.6717, 0.1172], ["W", 0.139, 0.1718, 0.06], ["S", 0.8061, 0.8385, 0.0017], ["S", 0.8048, 0.8375, 0.1173], ["W", 0.3054, 0.504, 0.0591], ["S", 0.9729, 0.171, 0.0019], ["S", 0.9726, 0.1717, 0.118], ["W", 0.4717, 0.8379, 0.0599], ["S", 0.1388, 0.505, 0.0015], ["S", 0.1402, 0.5048, 0.1175], ["W", 0.473, 0.3384, 0.0595], ["S", 0.1381, 0.0039, 0.0033], ["S", 0.1384, 0.0041, 0.1172], ["W", 0.6392, 0.6707, 0.0594], ["S", 0.3055, 0.3363, 0.0014], ["S", 0.3064, 0.3391, 0.1171], ["W", 0.8067, 0.005, 0.06], ["S", 0.4726, 0.6718, 0.0017], ["S", 0.4718, 0.6703, 0.1173], ["W", 0.6411, 0.173, 0.0599], ["S", 0.3057, 0.8383, 0.0018], ["S", 0.3059, 0.838, 0.1183], ["W", 0.8052, 0.5039, 0.06], ["S", 0.4725, 0.1702, 0.0023], ["S", 0.4742, 0.1718, 0.1167], ["W", 0.9711, 0.8372, 0.0599], ["S", 0.6399, 0.5043, 0.0015], ["S", 0.6384, 0.5043, 0.1178], ["W", 0.973, 0.3382, 0.0599], ["S", 0.6397, 0.0058, 0.0026], ["S", 0.639, 0.005, 0.1172], ["Sr", 0.7811, 0.5235, 0.8471], ["Sr", 0.8159, 0.0322, 0.4191], ["O", 0.9572, 0.1335, 0.3441], ["O", 0.9007, 0.2983, 0.4422], ["O", 0.6659, 0.2135, 0.2894], ["O", 0.9698, 0.8912, 0.3862], ["O", 0.6385, 0.0509, 0.7981], ["O", 0.2806, 0.467, 0.8423], ["Sr", 0.8416, 0.4822, 0.2669], ["Sr", 0.9872, 0.8805, 0.7199], ["O", 0.4946, 0.8108, 0.6137], ["O", 0.653, 0.9092, 0.8924], ["O", 0.7534, 0.8273, 0.7211], ["Sr", 0.7367, 0.2772, 0.5087], ["O", 0.1858, 0.2977, 0.5801], ["Sr", 0.4267, 0.0596, 0.4433], ["O", 0.3858, 0.0656, 0.8058], ["O", 0.4699, 0.5641, 0.6998], ["O", 0.3879, 0.4381, 0.4914], ["Sr", 0.4225, 0.1519, 0.2882], ["Sr", 0.6944, 0.9799, 0.6806], ["O", 0.3108, 0.8983, 0.2836], ["Sr", 0.9991, 0.3219, 0.628], ["O", 0.559, 0.848, 0.2387], ["O", 0.9261, 0.0344, 0.4991], ["Sr", 0.6833, 0.9528, 0.545], ["O", 0.2146, 0.7938, 0.7494], ["O", 0.8548, 0.2258, 0.7096], ["O", 0.338, 0.8126, 0.8513], ["O", 0.93, 0.5262, 0.3544], ["Sr", 0.1269, 0.891, 0.2307], ["O", 0.1341, 0.5695, 0.6364], ["O", 0.8212, 0.9532, 0.6129], ["Sr", 0.1289, 0.5656, 0.8276], ["Sr", 0.9866, 0.6322, 0.586], ["Sr", 0.1148, 0.2935, 0.4886], ["O", 0.8503, 0.6279, 0.6618], ["Sr", 0.1233, 0.8825, 0.8334], ["Sr", 0.0819, 0.3953, 0.3379], ["O", 0.4798, 0.9854, 0.7078], ["Sr", 0.1299, 0.2238, 0.2331], ["O", 0.8959, 0.643, 0.5], ["Sr", 0.3825, 0.6329, 0.4348], ["O", 0.2564, 0.4482, 0.2681], ["O", 0.1933, 0.4928, 0.7461], ["Sr", 0.4524, 0.6822, 0.8796], ["Hf", 0.9237, 0.9506, 0.3103], ["O", 0.3193, 0.6714, 0.3469], ["Sr", 0.0473, 0.8982, 0.478], ["Sr", 0.3971, 0.2564, 0.5448], ["O", 0.2727, 0.0621, 0.8978], ["Sr", 0.7419, 0.1017, 0.2303], ["O", 0.9565, 0.3338, 0.2465], ["O", 0.6394, 0.3288, 0.7307], ["Sr", 0.0145, 0.5584, 0.4486], ["Sr", 0.3763, 0.1451, 0.7242], ["O", 0.1703, 0.8904, 0.5684], ["Sr", 0.7403, 0.883, 0.8062], ["O", 0.4378, 0.2298, 0.3741], ["Sr", 0.3086, 0.808, 0.5198], ["Sr", 0.1541, 0.7756, 0.3501], ["Sr", 0.688, 0.5782, 0.7393], ["O", 0.2628, 0.1562, 0.4636], ["O", 0.0029, 0.0042, 0.799], ["Sr", 0.79, 0.6599, 0.3648], ["Sr", 0.0712, 0.2217, 0.7575], ["Sr", 0.1704, 0.1314, 0.3783], ["O", 0.5786, 0.3355, 0.4695], ["Sr", 0.0021, 0.5693, 0.7202], ["O", 0.1936, 0.56, 0.5], ["O", 0.1411, 0.0544, 0.295], ["Sr", 0.321, 0.3436, 0.6578], ["Sr", 0.0568, 0.0389, 0.5957], ["Sr", 0.4991, 0.0487, 0.8855], ["O", 0.3096, 0.1616, 0.2119], ["Hf", 0.7336, 0.2347, 0.7618], ["Sr", 0.6688, 0.3799, 0.6371], ["O", 0.5154, 0.0583, 0.5318], ["O", 0.9133, 0.6756, 0.7806], ["O", 0.4609, 0.7435, 0.7773], ["O", 0.6042, 0.0365, 0.4017], ["O", 0.2175, 0.8241, 0.4395], ["O", 0.6104, 0.4996, 0.2672], ["O", 0.3338, 0.3209, 0.7615], ["O", 0.4225, 0.2028, 0.634], ["Sr", 0.7031, 0.7507, 0.2323], ["Sr", 0.7117, 0.2768, 0.3762], ["O", 0.568, 0.5556, 0.4069], ["Sr", 0.4408, 0.536, 0.3256], ["O", 0.8764, 0.3836, 0.8028], ["O", 0.0066, 0.6554, 0.8848], ["Sr", 0.6555, 0.5986, 0.5017], ["Sr", 0.3991, 0.9834, 0.6161], ["Hf", 0.4109, 0.9009, 0.7799], ["O", 0.5715, 0.5783, 0.818], ["O", 0.2676, 0.3814, 0.3934], ["Sr", 0.6724, 0.7085, 0.6365], ["O", 0.5572, 0.4962, 0.5854], ["O", 0.7106, 0.818, 0.3271], ["Sr", 0.5315, 0.9036, 0.3258], ["O", 0.8318, 0.3555, 0.5869], ["O", 0.0697, 0.6373, 0.2219], ["O", 0.5876, 0.3109, 0.8871], ["O", 0.9143, 0.7608, 0.2831], ["Hf", 0.3842, 0.5251, 0.7725], ["Sr", 0.3642, 0.2793, 0.8488], ["Sr", 0.3109, 0.6887, 0.2435], ["Sr", 0.3399, 0.6984, 0.6854], ["O", 0.8933, 0.9994, 0.2406], ["Hf", 0.43, 0.3582, 0.4304], ["Sr", 0.363, 0.5654, 0.5625], ["O", 0.1209, 0.1209, 0.6843], ["O", 0.5369, 0.7475, 0.5032], ["H", 0.0526, 0.6005, 0.1887], ["H", 0.0374, 0.4128, 0.2318], ["H", 0.5372, 0.4345, 0.2453], ["H", 0.3667, 0.1911, 0.1826], ["H", 0.5877, 0.3309, 0.9218], ["H", 0.7202, 0.9382, 0.9188], ["H", 0.23, 0.0535, 0.9296], ["H", 0.0281, 0.6637, 0.9195]]}, "structure_after_r2scan": {"lattice_angstrom": [[10.97, 0.0, 0.0], [-5.485, 9.5, 0.0], [0.0, 0.0, 26.978]], "sites_fractional": [["W", 0.1181, 0.6812, 0.0596], ["S", 0.7867, 0.3493, 0.0011], ["S", 0.7861, 0.3485, 0.1179], ["W", 0.2852, 0.0142, 0.0596], ["S", 0.9512, 0.6815, 0.0016], ["S", 0.9512, 0.6811, 0.118], ["W", 0.1184, 0.1815, 0.0597], ["S", 0.7849, 0.8478, 0.0013], ["S", 0.7838, 0.8474, 0.1179], ["W", 0.2851, 0.5144, 0.059], ["S", 0.9516, 0.1809, 0.0014], ["S", 0.9514, 0.1816, 0.1178], ["W", 0.4517, 0.8483, 0.0598], ["S", 0.1183, 0.5149, 0.001], ["S", 0.1192, 0.5143, 0.1173], ["W", 0.4514, 0.348, 0.0591], ["S", 0.1166, 0.0136, 0.0024], ["S", 0.1175, 0.0136, 0.1176], ["W", 0.618, 0.6816, 0.0594], ["S", 0.2845, 0.347, 0.0009], ["S", 0.2856, 0.3488, 0.1176], ["W", 0.7845, 0.0141, 0.0596], ["S", 0.4516, 0.682, 0.0012], ["S", 0.451, 0.6811, 0.1178], ["W", 0.6206, 0.1821, 0.0591], ["S", 0.2849, 0.8481, 0.0013], ["S", 0.2848, 0.8476, 0.1181], ["W", 0.7855, 0.515, 0.0596], ["S", 0.452, 0.1806, 0.0013], ["S", 0.4549, 0.1817, 0.1161], ["W", 0.95, 0.8467, 0.0598], ["S", 0.6186, 0.515, 0.0012], ["S", 0.6179, 0.5145, 0.1176], ["W", 0.9521, 0.3483, 0.0594], ["S", 0.6184, 0.0145, 0.0015], ["S", 0.6184, 0.0149, 0.118], ["Sr", 0.7964, 0.5295, 0.8498], ["Sr", 0.8249, 0.0364, 0.4196], ["O", 0.9572, 0.1306, 0.3389], ["O", 0.9112, 0.2967, 0.4384], ["O", 0.6734, 0.2166, 0.2895], ["O", 0.9643, 0.8934, 0.3859], ["O", 0.6493, 0.0465, 0.7936], ["O", 0.2931, 0.4618, 0.8432], ["Sr", 0.8467, 0.4817, 0.2674], ["Sr", 0.9867, 0.8734, 0.7178], ["O", 0.4964, 0.8028, 0.6129], ["O", 0.664, 0.9128, 0.896], ["O", 0.7548, 0.8262, 0.7206], ["Sr", 0.743, 0.2695, 0.5075], ["O", 0.1934, 0.2982, 0.5814], ["Sr", 0.4308, 0.0553, 0.4422], ["O", 0.3935, 0.0572, 0.8062], ["O", 0.4778, 0.5598, 0.7001], ["O", 0.3966, 0.4338, 0.491], ["Sr", 0.4271, 0.1493, 0.2875], ["Sr", 0.6927, 0.9813, 0.6834], ["O", 0.3149, 0.896, 0.2831], ["Sr", 0.0036, 0.3238, 0.6275], ["O", 0.5599, 0.846, 0.2338], ["O", 0.9319, 0.0371, 0.5009], ["Sr", 0.6858, 0.948, 0.5462], ["O", 0.2125, 0.766, 0.7602], ["O", 0.8679, 0.2303, 0.7108], ["O", 0.3532, 0.8097, 0.8556], ["O", 0.9346, 0.5233, 0.3549], ["Sr", 0.1261, 0.8854, 0.2318], ["O", 0.128, 0.5716, 0.6407], ["O", 0.8263, 0.964, 0.6165], ["Sr", 0.1442, 0.5647, 0.8276], ["Sr", 0.9909, 0.6351, 0.5867], ["Sr", 0.1244, 0.2933, 0.4898], ["O", 0.857, 0.6329, 0.6631], ["Sr", 0.1289, 0.8793, 0.8314], ["Sr", 0.08, 0.3901, 0.3457], ["O", 0.4573, 0.9551, 0.7072], ["Sr", 0.1249, 0.2129, 0.2369], ["O", 0.9031, 0.6458, 0.4987], ["Sr", 0.3916, 0.6284, 0.4346], ["O", 0.2374, 0.4424, 0.2693], ["O", 0.2021, 0.4827, 0.7461], ["Sr", 0.4731, 0.6815, 0.876], ["Hf", 0.9252, 0.9427, 0.311], ["O", 0.3274, 0.6703, 0.3459], ["Sr", 0.0539, 0.8995, 0.4795], ["Sr", 0.4058, 0.2523, 0.5444], ["O", 0.2793, 0.0592, 0.8994], ["Sr", 0.7533, 0.1017, 0.2345], ["O", 0.9617, 0.3372, 0.2338], ["O", 0.6519, 0.3243, 0.7305], ["Sr", 0.0204, 0.557, 0.4499], ["Sr", 0.3878, 0.1406, 0.7236], ["O", 0.1748, 0.8913, 0.566], ["Sr", 0.7497, 0.8778, 0.8054], ["O", 0.4386, 0.2236, 0.3728], ["Sr", 0.3127, 0.805, 0.5184], ["Sr", 0.158, 0.7711, 0.3501], ["Sr", 0.6933, 0.5724, 0.7398], ["O", 0.2695, 0.1534, 0.4627], ["O", 0.0079, 0.9998, 0.7982], ["Sr", 0.7937, 0.6564, 0.3669], ["Sr", 0.082, 0.2149, 0.7551], ["Sr", 0.1734, 0.1268, 0.3785], ["O", 0.5882, 0.3311, 0.4665], ["Sr", 0.0058, 0.5652, 0.7216], ["O", 0.2018, 0.5585, 0.4998], ["O", 0.1431, 0.0459, 0.296], ["Sr", 0.3328, 0.3394, 0.6571], ["Sr", 0.0605, 0.04, 0.5962], ["Sr", 0.5061, 0.0454, 0.8844], ["O", 0.3055, 0.1584, 0.211], ["Hf", 0.7507, 0.2395, 0.764], ["Sr", 0.6787, 0.3836, 0.6364], ["O", 0.521, 0.0533, 0.5305], ["O", 0.9151, 0.681, 0.782], ["O", 0.4694, 0.7354, 0.781], ["O", 0.611, 0.0353, 0.4004], ["O", 0.2191, 0.8207, 0.4385], ["O", 0.6065, 0.4904, 0.2637], ["O", 0.3449, 0.3152, 0.7617], ["O", 0.4371, 0.2005, 0.6333], ["Sr", 0.7039, 0.745, 0.2337], ["Sr", 0.714, 0.2779, 0.3772], ["O", 0.5683, 0.5497, 0.4045], ["Sr", 0.4354, 0.5232, 0.3244], ["O", 0.8882, 0.3904, 0.8052], ["O", 0.0238, 0.6593, 0.8874], ["Sr", 0.6614, 0.593, 0.5013], ["Sr", 0.3994, 0.9763, 0.615], ["Hf", 0.414, 0.8891, 0.7815], ["O", 0.5825, 0.5698, 0.8193], ["O", 0.2697, 0.3754, 0.3933], ["Sr", 0.6749, 0.7101, 0.6374], ["O", 0.5648, 0.495, 0.5856], ["O", 0.71, 0.8104, 0.3232], ["Sr", 0.5364, 0.8999, 0.326], ["O", 0.8405, 0.3615, 0.5845], ["O", 0.0723, 0.6407, 0.2182], ["O", 0.6006, 0.3099, 0.8884], ["O", 0.9178, 0.7524, 0.2849], ["Hf", 0.3904, 0.517, 0.7722], ["Sr", 0.3791, 0.2788, 0.8477], ["Sr", 0.3103, 0.6885, 0.2467], ["Sr", 0.3423, 0.6899, 0.6859], ["O", 0.8984, 0.9874, 0.2383], ["Hf", 0.4352, 0.3526, 0.4298], ["Sr", 0.3742, 0.563, 0.5614], ["O", 0.1381, 0.1117, 0.6842], ["O", 0.547, 0.7439, 0.5021], ["H", 0.0503, 0.5555, 0.2006], ["H", 0.0623, 0.3987, 0.2407], ["H", 0.5388, 0.426, 0.2401], ["H", 0.3715, 0.1986, 0.1843], ["H", 0.6026, 0.3308, 0.9232], ["H", 0.7532, 0.9729, 0.9115], ["H", 0.2238, 0.0482, 0.9283], ["H", 0.0869, 0.6945, 0.9152]]}, "definitions": "The barrier for holes is the channel's valence edge less the insulator's, and that for electrons is the insulator's conduction edge less the channel's. By our own rule, the glass's valence edge passes over one filled level for every 20 anions, which in oxides usually puts it 0.2 to 0.7 eV under the highest, and with nitrogen can put it further. Its conduction edge passes over up to as many empty levels that are spread over fewer than ten atoms.", "notes_on_the_results": {"why_null": "Most of this design's stacks have no gap, so charge can cross their interfaces and pin the line-up. The mean barriers are left null, as are those of each stack with no gap."}, "run_times": ["r²SCAN and HSE06 on the channel in our DFT code, 2 runs (3 to 12 atoms): 22 to 28 s each on 16 vCPUs (AMD EPYC, Intel Xeon).", "melt, quench and vibrations of the glass with PET-MAD, 6 runs (101 atoms): 1,676 to 2,300 s each on 4 vCPUs (AMD EPYC).", "r²SCAN relaxation of the glass in our DFT code, 6 runs (101 atoms): 177 to 841 s each on 16 vCPUs (AMD EPYC, Intel Xeon).", "levels of the glass in our DFT code, once with HSE06 and twice with dielectric-dependent PBE0, 6 runs (101 atoms): 343 to 784 s each on 16 vCPUs (AMD EPYC).", "melt and quench of the film with PET-MAD, 16 runs (121 atoms): 1,746 to 2,391 s each on 4 vCPUs (AMD EPYC).", "relaxation of the sheet on the film with PET-MAD and D3, 16 runs (157 atoms): 181 to 822 s each on 4 vCPUs (AMD EPYC, Intel Xeon).", "r²SCAN+rVV10 relaxation of the stack in our DFT code, 16 runs (157 atoms): 100 to 412 s each on 16 vCPUs (AMD EPYC, Intel Xeon)."]}